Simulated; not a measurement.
{"series": "on α-cristobalite SiO₂(101) with 4.9 single silanols per nm²: first InL₃ binds at O–H and loses L as HL; and in this step O₃ enters the grafted atom's bond to L", "what_changes": "the ligand L", "about": "These values are gathered from the members' own records, and the series may have further members that aren't given here. A pair of members is compared in the methods that have both. The methods disagree on it if two put it in opposite orders, each by more than any stated margin, and it's otherwise too close to tell if one is within that margin. Signs are counted likewise. A percentage is null where the mean size is within the margin. Agreement between methods doesn't show that they're right.", "quantities": [{"quantity": "the barrier from the lowest earlier minimum on the surface to the saddle, in eV", "methods_and_checks": ["Plane-wave PAW DFT on slabs in the DFT code, with no zero-point terms. A learned potential proposed the structures, r²SCAN+rVV10 converged them, and any other method is a single point on those. This sort of step hasn't been checked against measurements. Where 17 of our saddles' energies from the gas were set against experiments, mostly for small molecules on silicon and metals, r²SCAN+rVV10 was off by 0.38 eV on average (70% of their mean size), and too low in 16. On the same structures the error was 0.30 eV (55%) in rev-vdW-DF2, 0.28 eV (51%) in RPBE. RPBE has no dispersion term, so can put a state that dispersion binds, as it does a large adsorbed molecule, far too high. The methods' agreement is therefore also counted without it. A value “on a cluster” is a hybrid's on the slab, corrected to the named method on a cluster that is cut from it, and so isn't independent of that hybrid's."], "members": [{"member": "Et", "note": "Its own record lists a doubt.", "r²SCAN+rVV10": 0.16, "HSE06-D3(BJ)": 0.28, "rev-vdW-DF2": 0.04, "RPBE": 0.14, "ωB97M-V": 0.27}, {"member": "Me", "note": "Its own record lists a doubt.", "r²SCAN+rVV10": 0.04, "HSE06-D3(BJ)": 0.07, "rev-vdW-DF2": 0.0, "RPBE": 0.1, "ωB97M-V": 0.07}], "agreement": {"margin": 0.03, "all methods but RPBE": {"on_each_member's_sign": {"agree": 1, "disagree": 0, "too_close_to_tell": 1}, "on_each_pair's_order": {"agree": 1, "disagree": 0}}, "all methods": {"on_each_member's_sign": {"agree": 1, "disagree": 0, "too_close_to_tell": 1}, "on_each_pair's_order": {"agree": 1, "disagree": 0}}, "HSE06-D3(BJ) against r²SCAN+rVV10": {"on_each_member's_sign": {"agree": 2, "disagree": 0}, "on_each_pair's_order": {"agree": 1, "disagree": 0}, "mean_difference": 0.075, "mean_absolute_difference_as_percent_of_the_mean_size": 75.0, "mean_absolute_difference_in_changes_between_members_as_percent_of_their_mean_size": 75.0}, "rev-vdW-DF2 against r²SCAN+rVV10": {"on_each_member's_sign": {"agree": 1, "disagree": 0, "too_close_to_tell": 1}, "on_each_pair's_order": {"agree": 1, "disagree": 0}, "mean_difference": -0.08, "mean_absolute_difference_as_percent_of_the_mean_size": 80.0, "mean_absolute_difference_in_changes_between_members_as_percent_of_their_mean_size": 66.7}, "ωB97M-V against r²SCAN+rVV10": {"on_each_member's_sign": {"agree": 2, "disagree": 0}, "on_each_pair's_order": {"agree": 1, "disagree": 0}, "mean_difference": 0.07, "mean_absolute_difference_as_percent_of_the_mean_size": 70.0, "mean_absolute_difference_in_changes_between_members_as_percent_of_their_mean_size": 66.7}, "RPBE against r²SCAN+rVV10": {"on_each_member's_sign": {"agree": 2, "disagree": 0}, "on_each_pair's_order": {"agree": 1, "disagree": 0}, "mean_difference": 0.02, "mean_absolute_difference_as_percent_of_the_mean_size": 40.0, "mean_absolute_difference_in_changes_between_members_as_percent_of_their_mean_size": 66.7}}}, {"quantity": "the largest rise on the whole way from the reactants to the products, any desorption included, in eV", "methods_and_checks": ["Plane-wave PAW DFT on slabs in the DFT code, with no zero-point terms. A learned potential proposed the structures, r²SCAN+rVV10 converged them, and any other method is a single point on those. This sort of step hasn't been checked against measurements. Where 17 of our saddles' energies from the gas were set against experiments, mostly for small molecules on silicon and metals, r²SCAN+rVV10 was off by 0.38 eV on average (70% of their mean size), and too low in 16. On the same structures the error was 0.30 eV (55%) in rev-vdW-DF2, 0.28 eV (51%) in RPBE. RPBE has no dispersion term, so can put a state that dispersion binds, as it does a large adsorbed molecule, far too high. The methods' agreement is therefore also counted without it. A value “on a cluster” is a hybrid's on the slab, corrected to the named method on a cluster that is cut from it, and so isn't independent of that hybrid's."], "members": [{"member": "Et", "note": "Its own record lists a doubt.", "r²SCAN+rVV10": 0.16, "HSE06-D3(BJ)": 0.28, "rev-vdW-DF2": 0.04, "RPBE": 0.14, "ωB97M-V": 0.27}, {"member": "Me", "note": "Its own record lists a doubt.", "r²SCAN+rVV10": 0.04, "HSE06-D3(BJ)": 0.07, "rev-vdW-DF2": 0.0, "RPBE": 0.1, "ωB97M-V": 0.07}], "agreement": {"margin": 0.03, "all methods but RPBE": {"on_each_member's_sign": {"agree": 1, "disagree": 0, "too_close_to_tell": 1}, "on_each_pair's_order": {"agree": 1, "disagree": 0}}, "all methods": {"on_each_member's_sign": {"agree": 1, "disagree": 0, "too_close_to_tell": 1}, "on_each_pair's_order": {"agree": 1, "disagree": 0}}, "HSE06-D3(BJ) against r²SCAN+rVV10": {"on_each_member's_sign": {"agree": 2, "disagree": 0}, "on_each_pair's_order": {"agree": 1, "disagree": 0}, "mean_difference": 0.075, "mean_absolute_difference_as_percent_of_the_mean_size": 75.0, "mean_absolute_difference_in_changes_between_members_as_percent_of_their_mean_size": 75.0}, "rev-vdW-DF2 against r²SCAN+rVV10": {"on_each_member's_sign": {"agree": 1, "disagree": 0, "too_close_to_tell": 1}, "on_each_pair's_order": {"agree": 1, "disagree": 0}, "mean_difference": -0.08, "mean_absolute_difference_as_percent_of_the_mean_size": 80.0, "mean_absolute_difference_in_changes_between_members_as_percent_of_their_mean_size": 66.7}, "ωB97M-V against r²SCAN+rVV10": {"on_each_member's_sign": {"agree": 2, "disagree": 0}, "on_each_pair's_order": {"agree": 1, "disagree": 0}, "mean_difference": 0.07, "mean_absolute_difference_as_percent_of_the_mean_size": 70.0, "mean_absolute_difference_in_changes_between_members_as_percent_of_their_mean_size": 66.7}, "RPBE against r²SCAN+rVV10": {"on_each_member's_sign": {"agree": 2, "disagree": 0}, "on_each_pair's_order": {"agree": 1, "disagree": 0}, "mean_difference": 0.02, "mean_absolute_difference_as_percent_of_the_mean_size": 40.0, "mean_absolute_difference_in_changes_between_members_as_percent_of_their_mean_size": 66.7}}}, {"quantity": "the saddle's energy from the gas, in eV", "methods_and_checks": ["Plane-wave PAW DFT on slabs in the DFT code, with no zero-point terms. A learned potential proposed the structures, r²SCAN+rVV10 converged them, and any other method is a single point on those. This sort of step hasn't been checked against measurements. Where 17 of our saddles' energies from the gas were set against experiments, mostly for small molecules on silicon and metals, r²SCAN+rVV10 was off by 0.38 eV on average (70% of their mean size), and too low in 16. On the same structures the error was 0.30 eV (55%) in rev-vdW-DF2, 0.28 eV (51%) in RPBE. RPBE has no dispersion term, so can put a state that dispersion binds, as it does a large adsorbed molecule, far too high. The methods' agreement is therefore also counted without it. A value “on a cluster” is a hybrid's on the slab, corrected to the named method on a cluster that is cut from it, and so isn't independent of that hybrid's."], "members": [{"member": "Et", "note": "Its own record lists a doubt.", "r²SCAN+rVV10": -1.1, "HSE06-D3(BJ)": -0.66, "rev-vdW-DF2": -0.68, "RPBE": -0.26, "ωB97M-V": -0.71}, {"member": "Me", "note": "Its own record lists a doubt.", "r²SCAN+rVV10": -0.58, "HSE06-D3(BJ)": -0.3, "rev-vdW-DF2": -0.25, "RPBE": 0.02, "ωB97M-V": -0.26}], "agreement": {"margin": 0.03, "all methods but RPBE": {"on_each_member's_sign": {"agree": 2, "disagree": 0}, "on_each_pair's_order": {"agree": 1, "disagree": 0}}, "all methods": {"on_each_member's_sign": {"agree": 1, "disagree": 0, "too_close_to_tell": 1}, "on_each_pair's_order": {"agree": 1, "disagree": 0}}, "HSE06-D3(BJ) against r²SCAN+rVV10": {"on_each_member's_sign": {"agree": 2, "disagree": 0}, "on_each_pair's_order": {"agree": 1, "disagree": 0}, "mean_difference": 0.36, "mean_absolute_difference_as_percent_of_the_mean_size": 42.9, "mean_absolute_difference_in_changes_between_members_as_percent_of_their_mean_size": 30.8}, "rev-vdW-DF2 against r²SCAN+rVV10": {"on_each_member's_sign": {"agree": 2, "disagree": 0}, "on_each_pair's_order": {"agree": 1, "disagree": 0}, "mean_difference": 0.375, "mean_absolute_difference_as_percent_of_the_mean_size": 44.6, "mean_absolute_difference_in_changes_between_members_as_percent_of_their_mean_size": 17.3}, "ωB97M-V against r²SCAN+rVV10": {"on_each_member's_sign": {"agree": 2, "disagree": 0}, "on_each_pair's_order": {"agree": 1, "disagree": 0}, "mean_difference": 0.355, "mean_absolute_difference_as_percent_of_the_mean_size": 42.3, "mean_absolute_difference_in_changes_between_members_as_percent_of_their_mean_size": 13.5}, "RPBE against r²SCAN+rVV10": {"on_each_member's_sign": {"agree": 1, "disagree": 0, "too_close_to_tell": 1}, "on_each_pair's_order": {"agree": 1, "disagree": 0}, "mean_difference": 0.72, "mean_absolute_difference_as_percent_of_the_mean_size": 85.7, "mean_absolute_difference_in_changes_between_members_as_percent_of_their_mean_size": 46.2}}}, {"quantity": "the adsorption energy, in eV", "methods_and_checks": ["Plane-wave PAW DFT on slabs in the DFT code, with no zero-point terms. A learned potential proposed the structures, r²SCAN+rVV10 converged them, and any other method is a single point on those. This sort of step hasn't been checked against measurements. Where 17 of our saddles' energies from the gas were set against experiments, mostly for small molecules on silicon and metals, r²SCAN+rVV10 was off by 0.38 eV on average (70% of their mean size), and too low in 16. On the same structures the error was 0.30 eV (55%) in rev-vdW-DF2, 0.28 eV (51%) in RPBE. RPBE has no dispersion term, so can put a state that dispersion binds, as it does a large adsorbed molecule, far too high. The methods' agreement is therefore also counted without it. A value “on a cluster” is a hybrid's on the slab, corrected to the named method on a cluster that is cut from it, and so isn't independent of that hybrid's."], "members": [{"member": "Et", "note": "Its own record lists a doubt. In its adsorbed state the surface is already a radical, so the gas has begun to react.", "r²SCAN+rVV10": -1.26, "HSE06-D3(BJ)": -0.94, "rev-vdW-DF2": -0.72, "RPBE": -0.41, "ωB97M-V": -0.97}, {"member": "Me", "note": "Its own record lists a doubt. In its adsorbed state the surface is already a radical, so the gas has begun to react.", "r²SCAN+rVV10": -0.63, "HSE06-D3(BJ)": -0.37, "rev-vdW-DF2": -0.25, "RPBE": -0.08, "ωB97M-V": -0.33}], "agreement": {"margin": 0.03, "all methods but RPBE": {"on_each_member's_sign": {"agree": 2, "disagree": 0}, "on_each_pair's_order": {"agree": 1, "disagree": 0}}, "all methods": {"on_each_member's_sign": {"agree": 2, "disagree": 0}, "on_each_pair's_order": {"agree": 1, "disagree": 0}}, "HSE06-D3(BJ) against r²SCAN+rVV10": {"on_each_member's_sign": {"agree": 2, "disagree": 0}, "on_each_pair's_order": {"agree": 1, "disagree": 0}, "mean_difference": 0.29, "mean_absolute_difference_as_percent_of_the_mean_size": 30.7, "mean_absolute_difference_in_changes_between_members_as_percent_of_their_mean_size": 9.5}, "rev-vdW-DF2 against r²SCAN+rVV10": {"on_each_member's_sign": {"agree": 2, "disagree": 0}, "on_each_pair's_order": {"agree": 1, "disagree": 0}, "mean_difference": 0.46, "mean_absolute_difference_as_percent_of_the_mean_size": 48.7, "mean_absolute_difference_in_changes_between_members_as_percent_of_their_mean_size": 25.4}, "ωB97M-V against r²SCAN+rVV10": {"on_each_member's_sign": {"agree": 2, "disagree": 0}, "on_each_pair's_order": {"agree": 1, "disagree": 0}, "mean_difference": 0.295, "mean_absolute_difference_as_percent_of_the_mean_size": 31.2, "mean_absolute_difference_in_changes_between_members_as_percent_of_their_mean_size": 1.6}, "RPBE against r²SCAN+rVV10": {"on_each_member's_sign": {"agree": 2, "disagree": 0}, "on_each_pair's_order": {"agree": 1, "disagree": 0}, "mean_difference": 0.7, "mean_absolute_difference_as_percent_of_the_mean_size": 74.1, "mean_absolute_difference_in_changes_between_members_as_percent_of_their_mean_size": 47.6}}}, {"quantity": "the reaction energy, in eV", "methods_and_checks": ["Plane-wave PAW DFT on slabs in the DFT code, with no zero-point terms. A learned potential proposed the structures, r²SCAN+rVV10 converged them, and any other method is a single point on those. This sort of step hasn't been checked against measurements. Where 17 of our saddles' energies from the gas were set against experiments, mostly for small molecules on silicon and metals, r²SCAN+rVV10 was off by 0.38 eV on average (70% of their mean size), and too low in 16. On the same structures the error was 0.30 eV (55%) in rev-vdW-DF2, 0.28 eV (51%) in RPBE. RPBE has no dispersion term, so can put a state that dispersion binds, as it does a large adsorbed molecule, far too high. The methods' agreement is therefore also counted without it. A value “on a cluster” is a hybrid's on the slab, corrected to the named method on a cluster that is cut from it, and so isn't independent of that hybrid's."], "members": [{"member": "Et", "note": "Its own record lists a doubt.", "r²SCAN+rVV10": -3.42, "HSE06-D3(BJ)": -3.31, "rev-vdW-DF2": -3.01, "RPBE": -2.4, "ωB97M-V": -3.59}, {"member": "Me", "note": "Its own record lists a doubt.", "r²SCAN+rVV10": -3.04, "HSE06-D3(BJ)": -2.93, "rev-vdW-DF2": -2.68, "RPBE": -2.14, "ωB97M-V": -3.18}], "agreement": {"margin": 0.03, "all methods but RPBE": {"on_each_member's_sign": {"agree": 2, "disagree": 0}, "on_each_pair's_order": {"agree": 1, "disagree": 0}}, "all methods": {"on_each_member's_sign": {"agree": 2, "disagree": 0}, "on_each_pair's_order": {"agree": 1, "disagree": 0}}, "HSE06-D3(BJ) against r²SCAN+rVV10": {"on_each_member's_sign": {"agree": 2, "disagree": 0}, "on_each_pair's_order": {"agree": 1, "disagree": 0}, "mean_difference": 0.11, "mean_absolute_difference_as_percent_of_the_mean_size": 3.4, "mean_absolute_difference_in_changes_between_members_as_percent_of_their_mean_size": 0.0}, "rev-vdW-DF2 against r²SCAN+rVV10": {"on_each_member's_sign": {"agree": 2, "disagree": 0}, "on_each_pair's_order": {"agree": 1, "disagree": 0}, "mean_difference": 0.385, "mean_absolute_difference_as_percent_of_the_mean_size": 11.9, "mean_absolute_difference_in_changes_between_members_as_percent_of_their_mean_size": 13.2}, "ωB97M-V against r²SCAN+rVV10": {"on_each_member's_sign": {"agree": 2, "disagree": 0}, "on_each_pair's_order": {"agree": 1, "disagree": 0}, "mean_difference": -0.155, "mean_absolute_difference_as_percent_of_the_mean_size": 4.8, "mean_absolute_difference_in_changes_between_members_as_percent_of_their_mean_size": 7.9}, "RPBE against r²SCAN+rVV10": {"on_each_member's_sign": {"agree": 2, "disagree": 0}, "on_each_pair's_order": {"agree": 1, "disagree": 0}, "mean_difference": 0.96, "mean_absolute_difference_as_percent_of_the_mean_size": 29.7, "mean_absolute_difference_in_changes_between_members_as_percent_of_their_mean_size": 31.6}}}]}